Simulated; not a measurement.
{"formula": "Sr2AgGa2", "space_group": "C2/m", "property": "electric field gradients and quadrupole couplings", "method": {"name": "r²SCAN", "program": "dft", "known_error": "In our tests on 74 crystals, 83 quadrupole couplings of various elements lay typically 10% from the measured ones, and within 25% four times in five, though small ones can be far off."}, "notes": ["The gradients are for atoms at rest. Vzz is the tensor's principal value of largest size. A coupling is the size of eQVzz/h, for the isotope's tabulated quadrupole moment Q (Stone, IAEA, INDC(NDS)-0833, 2021). A site's number counts its element's sites in the structure's order."], "caution": "Some of these results are doubtful; see the notes after them.", "values": {"sites": {"Sr1": {"Vzz_1e21_V_per_m2": 2.45, "asymmetry": 0.15, "isotope": "87Sr", "quadrupole_coupling_size_MHz": 18.1, "highest_NQR_line_MHz": 3.01}, "Sr2": {"Vzz_1e21_V_per_m2": 2.48, "asymmetry": 0.24, "isotope": "87Sr", "quadrupole_coupling_size_MHz": 18.3, "highest_NQR_line_MHz": 3.04}, "Ag": {"Vzz_1e21_V_per_m2": 10.3, "asymmetry": 0.52}, "Ga1": {"Vzz_1e21_V_per_m2": 7.16, "asymmetry": 0.57, "Vzz_axis": "at 82° to its shortest bond (to Ga)", "isotope": "69Ga", "quadrupole_coupling_size_MHz": 29.6, "highest_NQR_line_MHz": 15.6}, "Ga2": {"Vzz_1e21_V_per_m2": -5.94, "asymmetry": 0.7, "Vzz_axis": "towards a neighbouring Ga", "isotope": "69Ga", "quadrupole_coupling_size_MHz": 24.5, "highest_NQR_line_MHz": 13.2}}}, "structure": {"cell": {"a": 11.14, "b": 4.785, "c": 11.558, "beta": 116.94}, "sites": [["Sr", "4i", 0.0897, 0, 0.3862], ["Sr", "4i", 0.3044, 0, 0.8392], ["Ag", "4i", 0.3976, 0, 0.1599], ["Ga", "4i", 0.0632, 0, 0.9337], ["Ga", "4i", 0.3933, 0, 0.3959]], "relaxed_in": "r²SCAN", "starting_structure": "a calculated one from the Alexandria database"}, "ground_state": {"method": "r²SCAN", "program": "dft", "energy_above_hull_meV_per_atom": 57, "magnetic_order": "none"}, "notes_on_the_results": {"notes": ["By Löwdin's projections, Ga1's p orbital along the axis of Vzz holds 0.74 electrons, and the two across it 0.84 each on average; Ga2's p orbital along the axis of Vzz holds 0.84 electrons, and the two across it 0.80 each on average. These counts move charge from anions to cations, so they compare only between sites with like neighbours, and to about 0.03 electron. In our tests an imbalance of under 0.2 electron followed the gradient poorly.", "At Sr1, Sr2 and Ag, a coarser mesh of k-points may change the gradient by up to a quarter, or by 0.04 × 10²¹ V/m² where it is small."]}, "run_times": {"this_property": ["r²SCAN single point with electric field gradients, 2 runs (10 atoms): 25 s (1,701 k-points) and 43 s (800 k-points) on 16 vCPUs.", "r²SCAN single point (10 atoms, 450 k-points): 39 s on 16 vCPUs (Intel Xeon).", "Together these used 29 vCPU-minutes."]}}